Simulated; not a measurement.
{"formula": "PrRu2Al10", "space_group": "Cmcm", "property": "Bader charges", "method": {"name": "r²SCAN, with Bader's analysis of the density", "program": "our DFT code", "known_error": "In our tests on ten compounds of lanthanides with 4f in the core, our DFT code's charge on the lanthanide was 0.03 to 0.08 e higher than VASP's, and no other element's differed by more."}, "notes": ["Sites are numbered by element in the order of the structure's list, and are given only where an element's atoms differ by 0.05 e or more.", "A Bader charge is not an oxidation state: in a salt it's usually smaller, and in an alloy it also counts how the atoms share the space.", "Our own script averages the atoms' charges, and gives any maximum of the density on a bond between two like atoms of a non-metal or metalloid to those atoms.", "Electrons between the atoms, as in an electride, count as an atom's unless the density has a maximum there.", "The remaining notes are on the crystal's structure and ground state.", "Pr is calculated as trivalent, with its 4f electrons held in the core, so their moment and levels are left out. Its PAW file is pslibrary's, regenerated with an added f projector that was set by agreement with VASP."], "values": {"mean_charges_e": {"Pr": 1.34, "Ru": -5.02, "Al": 0.87}, "charges_of_unlike_sites_e": {"Al1": 1.19, "Al2": 0.8, "Al3": 0.81, "Al4": 0.64, "Al5": 0.92}, "mean_basin_volumes_Å3": {"Pr": 20.1, "Ru": 36.2, "Al": 12.1}}, "structure": {"cell": {"a": 9.085, "b": 10.265, "c": 9.149}, "sites": [["Pr", "4c", 0, 0.1231, 0.25], ["Ru", "8d", 0.25, 0.25, 0], ["Al", "8e", 0.2287, 0, 0], ["Al", "8f", 0, 0.1624, 0.6014], ["Al", "8f", 0, 0.3779, 0.0515], ["Al", "8g", 0.1484, 0.6304, 0.25], ["Al", "8g", 0.2274, 0.3645, 0.25]], "relaxed_in": "r²SCAN", "starting_structure": "a calculated one from the Materials Project"}, "ground_state": {"method": "r²SCAN", "program": "our DFT code", "energy_above_hull_meV_per_atom": 0, "magnetic_order_without_4f_moments": "none"}, "run_times": {"this_property": ["Our DFT code, r²SCAN single point with Bader charges (26 atoms, 240 k-points): 75 s on 16 vCPUs (AMD EPYC)."]}}